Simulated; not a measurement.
{"title": "N₂H₄(g) → N₂H₃* + H*, at two top atoms that face each other across a trough (bare Al and bare N) on AlN(10-10)", "sort": "dissociative adsorption", "process": "epitaxy on AlN from the vapour, or its doping, pretreatment or contamination", "equation": "N₂H₄(g) → N₂H₃* + H*", "surface": "AlN(10-10): the unreconstructed m-plane. It is clean. The site is two top atoms that face each other across a trough (Al and N), which are bare. In the equation, * marks a group on the surface.", "molecules": ["hydrazine"], "series": [{"series": "dissociative adsorption, as the reaction changes (crystal: AlN; face: (10-10); cover of the other sites: none; at two top atoms that face each other across a trough (bare Al and bare N))", "what_changes": "the reaction", "here": "N₂H₄(g) → N₂H₃* + H*"}, {"series": "dissociative adsorption, as the crystal changes (reaction: N₂H₄(g) → N₂H₃* + H*; face: (10-10); cover of the other sites: none; site: two top atoms that face each other across a trough)", "what_changes": "the crystal", "here": "AlN, at two top atoms that face each other across a trough (bare Al and bare N)"}, {"series": "dissociative adsorption, as the site changes (reaction: N₂H₄(g) → N₂H₃* + H*; crystal: AlN; face: (10-10); cover of the other sites: none)", "what_changes": "the site", "here": "at two top atoms that face each other across a trough (bare Al and bare N)"}], "method": {"slab": "The slab has 6 atomic layers, and was built at the bulk's r²SCAN+rVV10 lattice constants. Its lowest two layers are held, as is the underside's ending of H. The top's reconstruction and cover were chosen, and weren't tested against others. For this record DFT relaxed all but the 48 held atoms of the slab's 112 (Al₄₈N₄₈H₁₆), in a periodic cell of 12.42 by 9.95 Å at 90° (1.23 nm²) that is 22.5 Å high. Any DFT that went into making the slab beforehand, as for its lattice constants, was done in our DFT code, another plane-wave PAW code.", "dft": "Plane-wave PAW DFT in VASP 6.6.1, with a cutoff of 500 eV, a 2×2 mesh of k-points shifted from Γ by 0.5 and 0.5 of a step, Gaussian smearing of 0.02 eV and a dipole correction. Each gas is one molecule in a box, at the same cutoff. The PAW datasets are VASP's Al, H_GW and N_GW_new, whose projectors are applied in real space on slabs. Structures were converged on r²SCAN+rVV10's own forces, to 0.03 eV/Å unless a doubt says otherwise, by our optimiser, in which a learned potential only chooses the next point. Each energy is then a single point from a fresh start, with its total moment held at a whole number. Where a closed shell on a slab had orbitals that polarise easily, or a narrow gap, a start with opposed moments was tried too, and a triplet if that won, if the gap was narrow or, in r²SCAN+rVV10, if one atom had filled and empty levels close together. A molecule with a small gap was tried at other total moments. Other methods began from r²SCAN+rVV10's moments, and on a slab kept an open shell's total. The lowest state is given, and that search can miss a lower one. The values in HSE06-D3(BJ), rev-vdW-DF2 and RPBE are such single points on r²SCAN+rVV10's structures, and not those methods' own minima or saddles. RPBE has no dispersion term, so can put a state that dispersion binds, as it does a large adsorbed molecule, far too high. Short launches in RPBE start each run, seed its spins, and print the charges of r²SCAN+rVV10's orbitals, which they then hold still. Their energies and forces, of which VASP can warn, aren't used.", "search": "Paths were searched with the potential PET-MAD (PET-MAD-S 1.6, learned from r²SCAN without spin), with D3(BJ) added. From 2 choices of reacting atoms it relaxed 98 poses with the bonds half made, tried to climb from 16 of them to saddles, and drove the bonds from 10 other starts, and found 16 paths, repeats included. The choices were of these sorts: N₂H₃ goes to the Al atom and H to the N atom; N₂H₃ goes to the N atom and H to the Al atom. 2 of the lowest paths were then tried in DFT. The record gives one that runs downhill from the gas if there is one, and otherwise the lowest, preferring those without side reactions. Each saddle has a negative curvature in DFT, and was followed down on both sides. A lower path, or another reaction altogether, may exist. Any barrier between the gas and the path's start wasn't searched for in DFT.", "zero_point_terms": "They are harmonic, from the vibrations of 14 atoms at and around the reacting bonds, with all the others held. Each is for r²SCAN+rVV10's own states, and needn't suit a method whose value is between others. DFT's are from central differences of 0.03 Å, which soften the turning of an X–H, so that a free H₂'s or HF's reads up to about 200i cm⁻¹. "}, "known_errors": ["This sort of step missed our check against measurements. Against 3 measured activation energies of hydrides' and HCl's sticking on Si(001) and Ge(001), with zero-point terms added and the lowest of our mechanisms for each, r²SCAN+rVV10 was off by 0.33 eV on average (98% of their mean size), and too low in each. On the same structures the error was 0.26 eV (77%) in HSE06-D3(BJ), 0.21 eV (62%) in rev-vdW-DF2, 0.19 eV (57%) in RPBE. An apparent activation energy of sticking is only a rough measure of the saddle's energy from the gas. These checks, and any counts of repeated searches, are from calculations in our DFT code, another code. On our DFT code's structures for 81 cases, VASP's barriers and energies differed from that code's by a mean 0.016 eV in r²SCAN+rVV10 (1.4% of their mean size), by 0.009 eV or less in HSE06-D3(BJ) and RPBE (under 1%), and by 0.031 eV in rev-vdW-DF2 (3%). In the 38 quickest of 64 cases that were repeated whole, r²SCAN+rVV10's values differed by a median 0.013 eV (1%). But three of those searches ended with another path or site, and had values up to fourfold, or 1.5 eV, apart.", "In 94 random steps of this kind, a second search with two to four times the tries found a path more than 0.1 eV lower, or one with no barrier, in 6, where barriers averaged 1.0 eV. Six slower ones hadn't ended, and neither search can find a mechanism that wasn't among its routes.", "In our DFT code, a finer k-mesh moved barriers and reaction energies by under 0.01 eV on average (under 1%), and by 0.17 eV at most.", "Energies are electronic ones, extrapolated to no smearing, with no zero-point, thermal or entropy terms and no spin–orbit coupling. They hold for this slab and coverage, and the slab's size wasn't varied for this case."], "reacting_bonds": {"site_and_mechanism": "N₂H₃ goes to the Al atom and H to the N atom", "bonds_to_form": ["N114–Al2", "H115–N14"], "bonds_to_break": ["N114–H115"]}, "outcome": "One saddle was found on the path.", "values": [{"quantity": "barrier", "definition": "The energy of the saddle less that of the path's start.", "eV": {"r²SCAN+rVV10": 0.07, "HSE06-D3(BJ)": 0.09, "rev-vdW-DF2": 0.06, "RPBE": 0.06}, "agreement": "The slab's 3 methods with dispersion span 0.03 eV.", "zero_point_term_to_add_eV": {"r²SCAN+rVV10": -0.11}}, {"quantity": "saddle's energy from the gas", "definition": "The energy of the saddle less that of the reactants apart. It's negative where the saddle lies below the gas's level.", "eV": {"r²SCAN+rVV10": -2.7, "HSE06-D3(BJ)": -2.61, "rev-vdW-DF2": -2.56, "RPBE": -1.75}, "agreement": "The slab's 3 methods with dispersion agree on the sign, and span 0.14 eV, or 5% of r²SCAN+rVV10's value. RPBE, without dispersion, has the same sign as r²SCAN+rVV10.", "zero_point_term_to_add_eV": {"r²SCAN+rVV10": -0.04}}, {"quantity": "reverse barrier", "definition": "The energy of the saddle less that of the path's end.", "eV": {"r²SCAN+rVV10": 0.68, "HSE06-D3(BJ)": 0.71, "rev-vdW-DF2": 0.61, "RPBE": 0.69}, "agreement": "The slab's 3 methods with dispersion span 0.10 eV, or 15% of r²SCAN+rVV10's value.", "zero_point_term_to_add_eV": {"r²SCAN+rVV10": -0.09}}, {"quantity": "adsorption energy", "definition": "The energy of the path's start less that of the reactants apart. It's negative where the gas binds, before it reacts. Only places near the reacting sites were searched.", "eV": {"r²SCAN+rVV10": -2.77, "HSE06-D3(BJ)": -2.7, "rev-vdW-DF2": -2.62, "RPBE": -1.81}, "agreement": "The slab's 3 methods with dispersion agree on the sign, and span 0.15 eV, or 5% of r²SCAN+rVV10's value. RPBE, without dispersion, has the same sign as r²SCAN+rVV10.", "zero_point_term_to_add_eV": {"r²SCAN+rVV10": 0.07}}, {"quantity": "reaction energy", "definition": "The energy of the path's end less that of the reactants apart. It's negative where the step releases energy. The product is the minimum in which this path ends, and may not be the lowest.", "eV": {"r²SCAN+rVV10": -3.38, "HSE06-D3(BJ)": -3.32, "rev-vdW-DF2": -3.17, "RPBE": -2.44}, "agreement": "The slab's 3 methods with dispersion agree on the sign, and span 0.21 eV, or 6% of r²SCAN+rVV10's value. RPBE, without dispersion, has the same sign as r²SCAN+rVV10.", "zero_point_term_to_add_eV": {"r²SCAN+rVV10": 0.05}}], "rate_constants": {"about": "log₁₀ of rates in s⁻¹ over one saddle at one site, by harmonic transition-state theory. Each takes its method's energies, and r²SCAN+rVV10's quantum vibrations of the atoms that the zero-point terms cover, with those under 50 cm⁻¹ raised to that. The spread is that of the methods with dispersion. It isn't the whole error, since tunnelling, other paths, anharmonic motion and the other atoms' entropy are left out. None is given where a barrier is too low for the theory, or from a molecule that the method binds by under 3kT. They haven't been checked against measurements, and aren't rates of growth or etching.", "tables": [{"of": "Backwards from the path's end over the saddle.", "rates": [{"celsius": 1100, "log10_per_second": {"r²SCAN+rVV10": 10.2, "HSE06-D3(BJ)": 10.1, "rev-vdW-DF2": 10.5, "RPBE": 10.2}, "spread_in_decades": 0.4}, {"celsius": 1350, "log10_per_second": {"r²SCAN+rVV10": 10.6, "HSE06-D3(BJ)": 10.5, "rev-vdW-DF2": 10.8, "RPBE": 10.6}, "spread_in_decades": 0.3}, {"celsius": 1600, "log10_per_second": {"r²SCAN+rVV10": 10.8, "HSE06-D3(BJ)": 10.7, "rev-vdW-DF2": 11.0, "RPBE": 10.8}, "spread_in_decades": 0.3}]}]}, "notes": ["HSE06-D3(BJ)'s exact exchange is on VASP's coarser grid (PRECFOCK = Fast). "], "states": {"about": "All of these are r²SCAN+rVV10's, unless a key names another method. An atom's number is its place in the cell, and a bonded neighbour is any atom within about 1.3 times the sum of the covalent radii, which at a saddle can be a mere contact. Energies count from the surface before the step, with any arriving gas far away. An imaginary wavenumber is from DFT's curvature along a direction that the optimiser's model gave, so its size is roughly a lower limit. Stiff vibrations are the harmonic ones above 1300 cm⁻¹, of the atoms around the reacting bonds alone. A slab's gap and edges are those of the whole thin slab at its k-points, surface states and underside included, so they aren't the material's own. Those points omit Γ, so they can overstate even the slab's gap, and serve only to compare states. Where a molecule has no bound empty level, its LUMO is a state of its box. The dipole is the whole cell's, and is positive where its positive end is on top. Bader's charges are from VASP's smooth valence density, in basins that critic2 found, and in tests lay up to 0.23 e from those of our DFT code (about 6% of Si's, and 10% of H's). ", "in_order": [{"state": "the surface before the step", "is": "a minimum", "bonded_neighbours_Å": {"Al2": "N6 1.76, N22 1.84, N23 1.84", "N14": "Al10 1.76, Al18 1.83, Al19 1.83"}, "bader_charges_e": {"Al2": 2.33, "N14": -2.32}, "gap_eV": {"r²SCAN+rVV10": 3.42, "HSE06-D3(BJ)": 4.16}, "band_edges_from_the_vacuum_eV": {"r²SCAN+rVV10": {"highest_filled": -5.83, "lowest_empty": -2.42}, "HSE06-D3(BJ)": {"highest_filled": -6.33, "lowest_empty": -2.16}}, "dipole_e_Å": 0.96}, {"state": "the arriving gas", "is": "a molecule of N₂H₄", "lengths_Å": {"N114–H115": 1.01}, "stiff_vibrations_per_cm": [1331, 1667, 1681, 3417, 3431, 3526, 3533], "bonded_neighbours_Å": {"N114": "H115 1.01, H116 1.02, N113 1.44", "H115": "N114 1.01"}, "bader_charges_e": {"N114": -0.8, "H115": 0.41}, "homo_lumo_gap_eV": {"r²SCAN+rVV10": 5.73, "HSE06-D3(BJ)": 6.29}}, {"state": "the path's start", "is": "a minimum", "energy_eV": -2.77, "lengths_Å": {"N114–Al2": 2.08, "H115–N14": 1.89, "N114–H115": 1.06}, "stiff_vibrations_per_cm": [1318, 1427, 1622, 1635, 2675, 2748, 3475, 3495], "bonded_neighbours_Å": {"Al2": "N6 1.79, N23 1.87, N22 1.89, N114 2.08", "N14": "Al10 1.78, Al18 1.86, Al19 1.87", "N114": "H116 1.02, H115 1.06, N113 1.49, Al2 2.08", "H115": "N114 1.06"}, "bader_charges_e": {"Al2": 2.39, "N14": -2.31, "N114": -1.04, "H115": 0.53, "sum over the atoms from the gas": -0.09}, "gap_eV": {"r²SCAN+rVV10": 3.03, "HSE06-D3(BJ)": 3.75}, "dipole_e_Å": 1.69, "other_bonds_since_the_reactants": "Al3–N113 formed"}, {"state": "the saddle", "is": "a saddle", "energy_eV": -2.7, "lengths_Å": {"N114–Al2": 2.0, "H115–N14": 1.43, "N114–H115": 1.25}, "angles_deg": {"H115–N114–Al2": 94, "N114–H115–N14": 161}, "imaginary_wavenumber_per_cm": 982, "stiff_vibrations_per_cm": [1375, 1516, 1593, 1610, 3131, 3464, 3487], "bonded_neighbours_Å": {"Al2": "N6 1.79, N23 1.88, N22 1.90, N114 2.00", "N14": "Al10 1.80, Al18 1.89, Al19 1.90", "N114": "H116 1.02, H115 1.25, N113 1.49, Al2 2.00", "H115": "N114 1.25"}, "bader_charges_e": {"Al2": 2.4, "N14": -2.23, "N114": -1.03, "H115": 0.5, "sum over the atoms from the gas": -0.17}, "gap_eV": {"r²SCAN+rVV10": 2.96, "HSE06-D3(BJ)": 3.7}, "dipole_e_Å": 1.6, "other_bonds_since_the_reactants": "Al3–N113 formed"}, {"state": "the path's end", "is": "a minimum", "energy_eV": -3.38, "lengths_Å": {"N114–Al2": 1.9, "H115–N14": 1.03, "N114–H115": 2.35}, "stiff_vibrations_per_cm": [1422, 1599, 3346, 3349, 3448, 3494], "bonded_neighbours_Å": {"Al2": "N6 1.82, N23 1.90, N114 1.90, N22 1.95", "N14": "H115 1.03, Al10 1.84, Al18 1.92, Al19 1.94", "N114": "H116 1.01, N113 1.48, Al2 1.90", "H115": "N14 1.03"}, "bader_charges_e": {"Al2": 2.4, "N14": -2.08, "N114": -1.08, "H115": 0.46, "sum over the atoms from the gas": -0.35}, "gap_eV": {"r²SCAN+rVV10": 2.68, "HSE06-D3(BJ)": 3.43}, "dipole_e_Å": 1.47, "other_bonds_since_the_reactants": "Al3–N113 formed"}]}, "structures": {"about": "Positions in Å of the reacting groups and the atoms that hold them, with the vacuum along +z. The slab is periodic in its plane, so two bonded atoms may be printed a cell apart. The minima and saddles are r²SCAN+rVV10's.", "the path's start": "Al2 4.73 2.56 13.66; Al3 7.69 2.56 13.66; N6 4.67 4.35 13.73; Al10 4.66 -2.39 13.51; N14 4.69 -0.62 13.76; Al18 3.11 -0.04 12.97; Al19 6.21 -0.04 12.85; N22 3.14 1.86 12.93; N23 6.21 1.85 12.77; N113 6.96 1.60 15.34; N114 5.47 1.60 15.35; H115 5.15 0.62 15.11; H116 5.16 1.86 16.28; H117 7.29 1.83 16.28; H118 7.27 0.61 15.09", "the saddle": "Al2 4.72 2.56 13.69; Al3 7.66 2.55 13.67; N6 4.67 4.35 13.73; Al10 4.67 -2.38 13.52; N14 4.70 -0.60 13.78; Al18 3.10 -0.03 12.96; Al19 6.24 -0.03 12.83; N22 3.13 1.86 12.92; N23 6.20 1.85 12.76; N113 6.84 1.63 15.38; N114 5.36 1.49 15.25; H115 5.06 0.39 14.74; H116 4.96 1.53 16.19; H117 7.05 2.07 16.27; H118 7.24 0.67 15.34", "the path's end": "Al2 4.76 2.60 13.79; Al3 7.68 2.55 13.70; N6 4.66 4.41 13.70; Al10 4.66 -2.54 13.50; N14 4.66 -0.71 13.74; Al18 3.07 -0.02 12.93; Al19 6.25 0.00 12.88; N22 3.16 1.86 12.96; N23 6.19 1.86 12.79; N113 6.93 1.91 15.47; N114 5.45 1.83 15.40; H115 4.75 -0.30 14.68; H116 5.10 2.04 16.33; H117 7.20 2.57 16.19; H118 7.29 0.98 15.71"}, "run_times": ["relaxations with the learned potential PET-MAD and D3(BJ) (112 atoms): 27 s on 8 vCPUs (Intel Xeon).", "search for the step's paths with the learned potential PET-MAD and D3(BJ) (118 atoms): 2,634 s on 16 vCPUs (AMD EPYC).", "r²SCAN+rVV10 relaxation in VASP, with the learned potential PET-MAD choosing the steps, 2 runs (112 to 118 atoms): 458 to 537 s each on 32 vCPUs (AMD EPYC).", "r²SCAN+rVV10 single point in VASP, after a rough start in RPBE, 5 runs (112 to 118 atoms): 297 to 373 s each on 32 vCPUs (AMD EPYC).", "r²SCAN+rVV10 relaxation of a molecule in VASP, with the learned potential PET-MAD choosing the steps (6 atoms): 156 s on 8 vCPUs (AMD EPYC).", "r²SCAN+rVV10 single point of a molecule in VASP, after a rough start in RPBE (6 atoms): 120 s on 8 vCPUs (AMD EPYC).", "r²SCAN+rVV10 search for saddles and their ends in VASP, with the learned potential PET-MAD choosing the steps (118 atoms): 2,893 s on 32 vCPUs (AMD EPYC).", "rev-vdW-DF2 single point of a molecule in VASP, after a rough start in RPBE (6 atoms): 33 s on 8 vCPUs (AMD EPYC).", "RPBE single point of a molecule in VASP, after a rough start in RPBE (6 atoms): 25 s on 8 vCPUs (AMD EPYC).", "HSE06-D3(BJ) single point of a molecule in VASP, after a rough start in RPBE (6 atoms): 34 s on 8 vCPUs (AMD EPYC).", "rev-vdW-DF2 single point in VASP, after a rough start in RPBE, 4 runs (112 to 118 atoms): 247 to 343 s each on 16 vCPUs (AMD EPYC, Intel Xeon).", "RPBE single point in VASP, after a rough start in RPBE, 4 runs (112 to 118 atoms): 214 to 294 s each on 16 vCPUs (AMD EPYC, Intel Xeon).", "HSE06-D3(BJ) single point in VASP, after a rough start in RPBE, 4 runs (112 to 118 atoms): 1,233 to 2,621 s each on 32 vCPUs (AMD EPYC, Intel Xeon).", "r²SCAN+rVV10 force constants by finite differences in VASP, 4 runs (112 to 118 atoms): 4,103 to 11,165 s each on 32 vCPUs (AMD EPYC, Intel Xeon).", "r²SCAN+rVV10 force constants by finite differences in VASP (6 atoms): 893 s on 8 vCPUs (AMD EPYC)."]}